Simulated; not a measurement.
{"material": "amorphous P₂Zr₂O₉ on 4H-SiC", "family": "amorphous insulators on GaN and silicon carbide", "design": {"channel": "4H-SiC", "host": "P", "guest": "Zr", "share": 0.5, "nitrogen": 0}, "what": "one cell of amorphous P₂Zr₂O₉", "formula": "Zr16O72P16", "method": "Quenched from the melt with the learned potential PET-MAD, which also gave the vibrations, and relaxed with its cell in r²SCAN (our DFT code). The gap with vibrations is from one snapshot, so its difference from the gap at rest is noisy. A gap is at Γ. It passes over one filled level for every 20 anions, and up to as many empty ones that are spread over fewer than ten atoms. The optical permittivity is from r²SCAN in VASP.", "check_against_measurements": {"summary": "Barriers for holes were compared with 18 photoemission values from three groups, mostly of simple oxides on GaN. A change of insulator within one group's values was 0.63 eV off, against 1.03 eV for predicting no change, but among the metal oxides alone it was hardly better than predicting no change. Barriers for electrons failed the same check (1.6 eV off, no better than no change), and oxynitrides, the interface's own dipole and the other properties are unchecked.", "properties": {"barrier for holes": {"bar": "missed, with an error in a change of 0.63 eV, where 0.5 was allowed and predicting no change gives 1.03", "least_change_taken_as_resolved": "0.65 eV"}}, "failed": {"barrier for electrons": "an error in a change of 1.63 eV, against a bar of 0.50 and 1.60 for predicting no change"}}, "known_limit": "Against 12 measured cases on GaN and SiC, ten of this method's conduction edges were within about 0.8 eV, as often high as low. MgO's was about 3 eV too low, and that of an oxide of Al and Ti 1.5 eV too high. So a change in the barrier for electrons between insulators was no better than predicting none.", "caveats": ["By our own rule, a cell is partly crystallised if its cations' strongest Bragg peak is over half a perfect crystal's. Glassy ones have 0.15 to 0.4 of it, and some lie between.", "The hybrid's gaps of these glasses can miss those of real films by about 2 eV either way. Silica's is 9.9 eV against a measured 8.9 (Afanas'ev and Stesmans, 2000), and MgO's barriers on GaN are 2.3 eV for holes and 0.1 for electrons, against a measured 1.2 and 2.8 (Supardan and colleagues, 2019)."], "quench_ps": 13.8, "partly_crystallised": false, "density_g_cm3": 3.052, "optical_permittivity_zz": 2.623, "gap_ev": {"r2scan": 4.511, "hse06": 5.909, "dielectric_dependent_pbe0": 7.624, "dielectric_dependent_pbe0_with_vibrations": 7.793}, "cations": {"P": {"anions_around": 4.0, "median_bond_angstrom": 1.533}, "Zr": {"anions_around": 5.812, "median_bond_angstrom": 2.085}}, "largest_force_left_ev_angstrom": 0.053, "structure_from_learned_potential": {"lattice_angstrom": [[11.967, 0.0, 0.0], [0.0, 11.967, 0.0], [0.0, 0.0, 11.967]], "sites_fractional": [["O", 0.9125, 0.9018, 0.5828], ["O", 0.2216, 0.5303, 0.0036], ["Zr", 0.7142, 0.0694, 0.3648], ["O", 0.711, 0.1661, 0.0556], ["P", 0.2586, 0.6199, 0.0845], ["O", 0.1654, 0.7019, 0.1177], ["O", 0.875, 0.0239, 0.4216], ["O", 0.0504, 0.6682, 0.3447], ["O", 0.4524, 0.934, 0.6154], ["O", 0.644, 0.8919, 0.7416], ["O", 0.2309, 0.5694, 0.7932], ["O", 0.0197, 0.2538, 0.1807], ["Zr", 0.5257, 0.9895, 0.7606], ["O", 0.7011, 0.582, 0.1651], ["O", 0.5543, 0.1426, 0.6922], ["Zr", 0.218, 0.0134, 0.3888], ["P", 0.4524, 0.1917, 0.3823], ["O", 0.8696, 0.6897, 0.2309], ["Zr", 0.3677, 0.4013, 0.2121], ["O", 0.6472, 0.9325, 0.4671], ["Zr", 0.5454, 0.4382, 0.7431], ["O", 0.2235, 0.9355, 0.2444], ["P", 0.1999, 0.0442, 0.7024], ["P", 0.9639, 0.0226, 0.9694], ["O", 0.5413, 0.7034, 0.1746], ["Zr", 0.5081, 0.7412, 0.9998], ["O", 0.3466, 0.6979, 0.0317], ["O", 0.9037, 0.8169, 0.3937], ["O", 0.9267, 0.4451, 0.8252], ["O", 0.1145, 0.333, 0.9614], ["O", 0.4329, 0.8718, 0.8783], ["O", 0.8261, 0.7911, 0.7994], ["O", 0.3255, 0.7712, 0.5919], ["P", 0.6011, 0.1212, 0.0113], ["O", 0.3461, 0.9024, 0.4336], ["O", 0.2202, 0.3138, 0.2164], ["Zr", 0.9579, 0.8673, 0.7372], ["P", 0.2496, 0.472, 0.6999], ["O", 0.1914, 0.1559, 0.759], ["O", 0.5577, 0.23, 0.9392], ["O", 0.7906, 0.1933, 0.284], ["P", 0.5823, 0.2097, 0.586], ["P", 0.6347, 0.8073, 0.4636], ["O", 0.8457, 0.392, 0.117], ["P", 0.1382, 0.2137, 0.202], ["O", 0.8812, 0.9783, 0.878], ["O", 0.504, 0.7773, 0.4863], ["P", 0.3043, 0.8909, 0.8705], ["O", 0.2308, 0.0452, 0.5816], ["O", 0.4703, 0.2015, 0.5141], ["O", 0.002, 0.561, 0.0097], ["O", 0.6288, 0.7374, 0.884], ["Zr", 0.6879, 0.7082, 0.7235], ["Zr", 0.2029, 0.6958, 0.6795], ["O", 0.0676, 0.9407, 0.4458], ["O", 0.6794, 0.1643, 0.5219], ["O", 0.7201, 0.9523, 0.2471], ["O", 0.5185, 0.4914, 0.2227], ["O", 0.6944, 0.7482, 0.5598], ["Zr", 0.8604, 0.5504, 0.0911], ["O", 0.2563, 0.9305, 0.9794], ["O", 0.6644, 0.7528, 0.355], ["O", 0.5906, 0.3332, 0.6166], ["Zr", 0.8516, 0.2271, 0.1425], ["P", 0.4049, 0.8513, 0.5315], ["O", 0.3512, 0.2171, 0.9163], ["O", 0.5549, 0.1392, 0.3324], ["O", 0.7865, 0.5536, 0.9388], ["O", 0.4596, 0.3969, 0.8854], ["O", 0.4303, 0.3113, 0.3412], ["Zr", 0.7322, 0.8745, 0.9281], ["O", 0.0482, 0.7359, 0.7012], ["P", 0.9423, 0.9249, 0.4588], ["P", 0.8084, 0.4948, 0.8255], ["O", 0.0124, 0.8402, 0.2195], ["P", 0.5747, 0.5783, 0.1501], ["O", 0.8007, 0.5816, 0.7301], ["P", 0.4447, 0.2931, 0.9553], ["O", 0.2148, 0.544, 0.5973], ["O", 0.6259, 0.0363, 0.9114], ["O", 0.3066, 0.9889, 0.7775], ["Zr", 0.1797, 0.1933, 0.9317], ["O", 0.1023, 0.967, 0.7302], ["O", 0.3037, 0.5581, 0.1887], ["Zr", 0.1457, 0.8683, 0.1214], ["O", 0.3483, 0.1231, 0.3703], ["O", 0.8098, 0.805, 0.0507], ["O", 0.709, 0.4142, 0.8066], ["O", 0.5631, 0.5932, 0.7161], ["O", 0.5414, 0.5696, 0.0261], ["O", 0.6072, 0.8619, 0.0569], ["O", 0.1662, 0.3874, 0.7419], ["P", 0.9686, 0.7443, 0.2953], ["O", 0.4244, 0.3265, 0.077], ["O", 0.2462, 0.7912, 0.8205], ["Zr", 0.0887, 0.4791, 0.8976], ["O", 0.371, 0.4372, 0.6882], ["O", 0.0361, 0.9211, 0.9994], ["O", 0.1374, 0.1419, 0.3079], ["O", 0.5117, 0.085, 0.0865], ["O", 0.9072, 0.0715, 0.0706], ["O", 0.1797, 0.1452, 0.0993], ["Zr", 0.7088, 0.802, 0.1899], ["O", 0.0345, 0.1109, 0.9109]]}, "structure_after_r2scan": {"lattice_angstrom": [[12.075, -0.158, -0.0], [-0.158, 12.026, 0.06], [-0.0, 0.06, 11.646]], "sites_fractional": [["O", 0.9062, 0.924, 0.5849], ["O", 0.2117, 0.5139, 0.0307], ["Zr", 0.6974, 0.0716, 0.3208], ["O", 0.7079, 0.2215, 0.0122], ["P", 0.2636, 0.6114, 0.0961], ["O", 0.1813, 0.6975, 0.135], ["O", 0.8529, 0.0335, 0.4107], ["O", 0.0307, 0.6726, 0.3881], ["O", 0.4472, 0.9185, 0.6361], ["O", 0.6581, 0.8995, 0.7502], ["O", 0.223, 0.5729, 0.8081], ["O", 0.0165, 0.2632, 0.1827], ["Zr", 0.5395, 0.9891, 0.7693], ["O", 0.6998, 0.5825, 0.1594], ["O", 0.578, 0.1341, 0.6894], ["Zr", 0.2111, 0.0182, 0.39], ["P", 0.4421, 0.1941, 0.3889], ["O", 0.8646, 0.6862, 0.2479], ["Zr", 0.3676, 0.3967, 0.2206], ["O", 0.6243, 0.9397, 0.4412], ["Zr", 0.5631, 0.4248, 0.7503], ["O", 0.2289, 0.9311, 0.2492], ["P", 0.1957, 0.0384, 0.7066], ["P", 0.9647, 0.0358, 0.971], ["O", 0.5338, 0.6866, 0.1699], ["Zr", 0.5067, 0.7337, 0.9945], ["O", 0.3472, 0.676, 0.019], ["O", 0.8912, 0.8276, 0.4], ["O", 0.9385, 0.4673, 0.8074], ["O", 0.0628, 0.3405, 0.9639], ["O", 0.433, 0.8774, 0.8838], ["O", 0.8282, 0.782, 0.7963], ["O", 0.3056, 0.7734, 0.5684], ["P", 0.6319, 0.1199, 0.0219], ["O", 0.3583, 0.9292, 0.4362], ["O", 0.2168, 0.3189, 0.2259], ["Zr", 0.9583, 0.8633, 0.7317], ["P", 0.2605, 0.4696, 0.7311], ["O", 0.185, 0.1575, 0.7405], ["O", 0.5067, 0.1517, 0.9785], ["O", 0.7794, 0.2031, 0.2551], ["P", 0.5894, 0.2043, 0.5778], ["P", 0.6181, 0.8158, 0.4573], ["O", 0.8571, 0.4226, 0.102], ["P", 0.1343, 0.2223, 0.193], ["O", 0.8951, 0.961, 0.8853], ["O", 0.4914, 0.7797, 0.4866], ["P", 0.3048, 0.8849, 0.8673], ["O", 0.2251, 0.0243, 0.583], ["O", 0.4685, 0.1879, 0.5226], ["O", 0.0043, 0.602, 0.0008], ["O", 0.6239, 0.7363, 0.8746], ["Zr", 0.6902, 0.7041, 0.7163], ["Zr", 0.199, 0.6867, 0.6688], ["O", 0.05, 0.9634, 0.4352], ["O", 0.6766, 0.1702, 0.4967], ["O", 0.7429, 0.9304, 0.2413], ["O", 0.5259, 0.4734, 0.2101], ["O", 0.6833, 0.7725, 0.56], ["Zr", 0.8586, 0.5843, 0.0754], ["O", 0.2488, 0.8976, 0.9809], ["O", 0.646, 0.7455, 0.356], ["O", 0.5911, 0.327, 0.6133], ["Zr", 0.8552, 0.2584, 0.1216], ["P", 0.3979, 0.8574, 0.5323], ["O", 0.3361, 0.2341, 0.9064], ["O", 0.5312, 0.1376, 0.3244], ["O", 0.79, 0.5672, 0.914], ["O", 0.5165, 0.3446, 0.9006], ["O", 0.4334, 0.3188, 0.3578], ["Zr", 0.7393, 0.8639, 0.9288], ["O", 0.0502, 0.7354, 0.6892], ["P", 0.9261, 0.9441, 0.4537], ["P", 0.8186, 0.5047, 0.8031], ["O", 0.0172, 0.824, 0.2326], ["P", 0.5754, 0.5675, 0.1396], ["O", 0.805, 0.5841, 0.6994], ["P", 0.4424, 0.2646, 0.9676], ["O", 0.2266, 0.5212, 0.6144], ["O", 0.6516, 0.0317, 0.9252], ["O", 0.2985, 0.9963, 0.7911], ["Zr", 0.1614, 0.229, 0.9058], ["O", 0.1004, 0.9611, 0.7452], ["O", 0.3195, 0.5576, 0.2018], ["Zr", 0.1448, 0.8624, 0.1304], ["O", 0.3277, 0.1432, 0.378], ["O", 0.8089, 0.7664, 0.0447], ["O", 0.7298, 0.411, 0.7906], ["O", 0.5759, 0.5797, 0.7143], ["O", 0.5464, 0.5629, 0.0108], ["O", 0.6144, 0.8483, 0.0563], ["O", 0.184, 0.3782, 0.7825], ["P", 0.9595, 0.7433, 0.3186], ["O", 0.4184, 0.3066, 0.088], ["O", 0.2606, 0.7886, 0.7977], ["Zr", 0.0809, 0.4925, 0.9105], ["O", 0.3815, 0.4434, 0.7366], ["O", 0.0374, 0.9563, 0.0374], ["O", 0.1337, 0.1325, 0.2867], ["O", 0.6221, 0.0715, 0.1392], ["O", 0.8878, 0.0979, 0.0482], ["O", 0.1763, 0.1769, 0.0774], ["Zr", 0.7093, 0.7832, 0.1953], ["O", 0.034, 0.1159, 0.8972]]}, "run_times": ["r²SCAN and HSE06 on the channel's crystal in our DFT code (8 atoms): 8 s on 16 vCPUs (Intel Xeon).", "melt, quench and vibrations of the glass with PET-MAD, 6 runs (104 atoms): 822 to 900 s each on 4 vCPUs (Intel Xeon).", "r²SCAN relaxation of the glass in our DFT code, 6 runs (104 atoms): 122 to 902 s each on 16 vCPUs (AMD EPYC, Intel Xeon).", "levels of the glass in our DFT code, once with HSE06 and twice with dielectric-dependent PBE0, 6 runs (104 atoms): 188 to 591 s each on 16 vCPUs (AMD EPYC, Intel Xeon).", "melt and quench of the insulator on the channel with PET-MAD, 10 runs (284 atoms): 735 to 1,590 s each on 16 vCPUs (AMD EPYC, Intel Xeon).", "r²SCAN relaxation of the stack in our DFT code, 10 runs (380 atoms): 234 to 702 s each on 16 vCPUs (AMD EPYC, Intel Xeon)."]}